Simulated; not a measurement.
{"formula": "Na5PuS5", "space_group": "C2/m", "property": "Bader charges", "method": {"name": "r²SCAN, with Bader's analysis of the density", "program": "our DFT code", "known_error": "In our tests on over 100 crystals, our DFT code's and VASP's mean charges of an element differed by 0.01 e in the median, and by about 0.3 e at most, in perchlorates, where our DFT code's match a calculation with all the electrons."}, "notes": ["A Bader charge is not an oxidation state: in a salt it's usually smaller, and in an alloy it also counts how the atoms share the space.", "Our own script averages the atoms' charges, and gives any maximum of the density on a bond between two like atoms of a non-metal or metalloid to those atoms.", "The values leave out spin–orbit coupling.", "The remaining notes are on the crystal's structure and ground state.", "A partly filled 5f shell has several states in r²SCAN, and a calculation can end in one that is up to 0.1 eV per atom above the lowest, with another gap and another ranking of the magnetic orders.", "r²SCAN puts the filled 5f levels of plutonium too high and the empty ones too low, so the real gap may be much wider than r²SCAN's.", "r²SCAN can choose the wrong magnetic order, or give one to a crystal that really has none."], "caution": "The crystal's structure or ground state is in some doubt; see the notes after the results.", "structure": {"cell": {"a": 13.073, "b": 5.469, "c": 7.853, "beta": 108.44}, "sites": [["Na", "2a", 0, 0, 0], ["Na", "4i", 0.3086, 0, 0.1775], ["Na", "4i", 0.3193, 0, 0.6406], ["Pu", "2c", 0, 0, 0.5], ["S", "2d", 0, 0.5, 0.5], ["S", "4i", 0.142, 0, 0.3328], ["S", "4i", 0.1532, 0, 0.8114]], "relaxed_in": "r²SCAN", "starting_structure": "a calculated one from the Alexandria database"}, "values": {"mean_charges_e": {"Na": 0.86, "Pu": 1.99, "S": -1.25}, "mean_basin_volumes_Å3": {"Na": 9.8, "Pu": 18.1, "S": 36.9}}, "ground_state": {"method": "r²SCAN", "program": "our DFT code", "energy_above_hull_meV_per_atom": 71, "magnetic_order": "antiferromagnetic"}, "notes_on_the_results": {"notes": ["The basins leave out 5% of the cell, where the density is under 0.001 electrons per bohr³.", "The remaining notes are on the crystal's structure and ground state.", "The ground state's moments on plutonium are the spins alone, without the orbital moments that spin–orbit coupling brings. The real moments on plutonium, and their order, may be quite different, or they may vanish."]}, "run_times": {"this_property": ["Our DFT code, r²SCAN single point with Bader charges (22 atoms, 90 k-points, spin-polarised): 3.0 min on 16 vCPUs (Intel Xeon)."]}}